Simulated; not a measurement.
{"formula": "BaAs2", "space_group": "Pc", "property": "large polarons", "method": {"name": "r²SCAN+rVV10, by Fröhlich's model and Feynman's solution of it, from the band masses, the Born charges and the vibrations at Γ, with the response to a field in r²SCAN", "program": "dft", "known_error": "In our tests on six simple semiconductors and halides, the electrons' coupling lay within 20% of the value that follows from measurements in five (listed by Devreese, arXiv:cond-mat/0004497) and was half of it in CuCl (whose measured phonon we took from memory), and holes, edges of d or f bands and compounds of Pb, Bi or Po weren't tested."}, "notes": ["Spin–orbit coupling is left out. Where an edge is made of the levels of As, other than s levels, it can change that carrier's mass severalfold, and the other values change with the mass.", "Masses are in electron masses, at the polar phonons' energy from each band edge, and α is the Fröhlich coupling. The model leaves out short-range forces, which can trap a carrier whatever its α.", "Here k is in the reciprocal vectors of the cell that is given."], "caution": "Some of these results are doubtful; see the notes after them.", "structure": {"cell": {"a": 6.58, "b": 12.606, "c": 8.099, "beta": 127.96}, "sites": [["Ba", "2a", 0, 0.0771, 0], ["Ba", "2a", 0.2791, 0.2741, 0.5697], ["Ba", "2a", 0.5516, 0.4163, 0.2027], ["As", "2a", 0.1051, 0.4885, 0.2394], ["As", "2a", 0.4305, 0.0777, 0.9055], ["As", "2a", 0.5727, 0.1083, 0.4622], ["As", "2a", 0.7189, 0.155, 0.2526], ["As", "2a", 0.8529, 0.3439, 1.0026], ["As", "2a", 0.898, 0.3467, 0.7138]], "relaxed_in": "r²SCAN+rVV10", "starting_structure": "a measured one from the Crystallography Open Database"}, "values": {"electron_frohlich_coupling": 0.962, "electron_polaron_binding_meV": 13, "electron_polaron_mass_m_e": 0.87, "hole_frohlich_coupling": null, "hole_polaron_binding_meV": null, "hole_polaron_mass_m_e": null, "mean_longitudinal_polar_phonon_meV": 13}, "ground_state": {"method": "r²SCAN+rVV10", "program": "dft", "energy_above_hull_meV_per_atom": 0, "magnetic_order": "none"}, "notes_on_the_results": {"notes": ["ε∞ is 12.04 and ε₀ is 19.7, and 1/ε∞ − 1/ε₀, as a mean over directions, is 0.0330. The longitudinal polar modes that screen most lie between 7 and 18 meV.", "Electrons, at Γ: the conductivity mass is 0.72, and α uses ⟨√m⟩² = 0.77. Summed over the polar modes, α is 0.96, and with a mean phonon of 13 meV the length √(ħ/2mω) is 19.2 Å. The polaron is bound by 13.0 meV, and its mass is 0.87.", "Holes, at a point near k = (0.38, 0, −0.12): the conductivity mass is 0.95, and α uses ⟨√m⟩² = 1.0. Summed over the polar modes, α is 1.10, and with a mean phonon of 13 meV the length √(ħ/2mω) is 16.8 Å. The polaron is bound by 14.9 meV, and its mass is 1.2. None of these numbers for the holes counts as a value, since in r²SCAN+rVV10 another valley at a point near k = (0.15, 0.02, −0.19), or a flat stretch of the band, lies within 0.05 eV of their edge, and the model leaves that out.", "With so narrow a calculated gap, ε∞ and a light band's mass can be far off, and the polarons' values with them.", "The remaining notes are on the crystal's structure and ground state.", "At its size, the gap in r²SCAN+rVV10 is typically 20 to 40% too narrow, by our tests, and can be under half the real one."]}, "run_times": {"this_property": ["r²SCAN+rVV10 finite-difference Γ-point phonons with their ground state (18 atoms, 80 k-points): 16 min on 16 vCPUs (AMD EPYC).", "r²SCAN DFPT permittivity and Born charges with their ground state (18 atoms, 80 k-points, 196-point k-mesh for the density and further k-points of its own for the field's response): 9.9 min on 16 vCPUs (AMD EPYC).", "r²SCAN+rVV10 single point with band energies, 5 runs (18 atoms, 48 k-points): from 15 s (bands at 11 k-points) to 90 s (bands at 196 k-points) on 16 vCPUs (AMD EPYC), summing to 3.1 min.", "Together these used 7.7 vCPU-hours."]}}